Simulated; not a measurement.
{"formula": "TiO(SO4)·H2O", "space_group": "P2_12_12_1", "property": "band gap under pressure", "method": {"name": "r²SCAN, from cells of slightly less and more volume with the shape and atoms relaxed, at 0 K", "program": "dft", "known_error": "In our tests of r²SCAN on nine mostly stiff crystals without moments, the gap's dE/d ln V was on average 1.0 eV from the measured one and its dE/dP 7 meV per GPa, though a soft crystal's error per GPa can be many times that."}, "notes": ["The remaining notes are on the crystal's structure and ground state.", "In a wide-gap oxide of Ti, V, Nb, Ta, Mo or W, the gap in r²SCAN is typically 0 to 15% below the measured edge of absorption, by our tests."], "caution": "Some of these results are doubtful; see the notes after them.", "structure": {"cell": {"a": 5.1, "b": 8.654, "c": 9.822}, "sites": [["Ti", "4a", 0.2437, 0.2114, 0.3794], ["H", "4a", 0.0727, 0.0752, 0.9502], ["H", "4a", 0.1143, 0.9274, 0.4689], ["S", "4a", 0.2334, 0.5847, 0.3241], ["O", "4a", 0.0342, 0.1374, 0.2108], ["O", "4a", 0.0399, 0.7321, 0.0212], ["O", "4a", 0.0728, 0.337, 0.738], ["O", "4a", 0.2193, 0.3876, 0.9685], ["O", "4a", 0.2348, 0.0226, 0.9256], ["O", "4a", 0.251, 0.5845, 0.7922]], "relaxed_in": "r²SCAN", "starting_structure": "a calculated one from the Materials Project"}, "values": {"gap_slope_with_pressure_meV_per_GPa": 25.7, "gap_slope_with_log_volume_eV": -0.84, "least_direct_gap_slope_with_log_volume_eV": -1.01, "hydrostatic_bulk_modulus_GPa": 32.7}, "ground_state": {"method": "r²SCAN", "program": "dft", "energy_above_hull_meV_per_atom": 0, "band_gap_eV": 3.06, "magnetic_order": "none"}, "notes_on_the_results": {"notes": ["With 2% less and more volume (steps of 0.02 in ln V), and the shape and atoms relaxed, the pressure changes by +0.73 and −0.58 GPa, which is a bulk modulus of 32.7 GPa. Each 1% of volume changes a by 0.18%, b by 0.23% and c by 0.59%.", "The r²SCAN gap changes by +21 meV when squeezed and by −13 meV when stretched, so dE/d ln V is −0.84 eV and dE/dP is 25.7 meV per GPa. The two sides differ, so that slope is rough.", "The least direct gap changes by +24 meV when squeezed and by −17 meV when stretched, so its dE/d ln V is −1.01 eV and its dE/dP is 30.9 meV per GPa.", "A slope of under 1 eV in the volume is within the method's error, so even its sign is unsure."]}, "run_times": {"this_property": ["r²SCAN relaxation in a fixed cell, 6 runs (40 atoms, 90 k-points): from 50 s (6 steps) to 74 s (8 steps) on 16 vCPUs (AMD EPYC), summing to 6.5 min.", "r²SCAN single point with band energies, 3 runs (40 atoms, 24 k-points, bands at 54 k-points): 21 to 29 s each on 16 vCPUs, summing to 74 s.", "Together these used 2.0 vCPU-hours."]}}